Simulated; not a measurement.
{"formula": "Cd2SeS", "space_group": "P-4m2", "property": "point defect", "of": {"defect": "In on Cd's site"}, "method": {"name": "HSE06 supercell at one k-point, with the atoms held where r²SCAN+rVV10 left them after a search in PBEsol, and corrected for its size", "program": "VASP 6.6.1, with our DFT code for the band gap and the permittivities, and pydefect 0.10.1 for the correction"}, "notes": ["Charges from +1 to −1 were calculated, in a supercell of 48 atoms whose images lie 11.2 Å apart. There, at one mean-value k-point, away from Γ, VASP relaxed eleven defect structures with PBEsol, and then, with r²SCAN+rVV10, the best at each charge that the defect held. A relaxation stops, often at its first step in the second functional, once it is predicted to gain under 4 meV more in the first or 8 meV in the second, and that gain is counted. One that runs out of steps may have up to 50 meV left. The size correction (after Kumagai and Oba) uses a static permittivity of 9.4.", "Only the nearest neighbours are listed, so longer bonds may be left out.", "A shallow level's depth isn't the hybrid's own, since the model takes its mass and permittivity from the study in r²SCAN.", "The remaining notes are on the crystal's structure and ground state.", "The gap in r²SCAN+rVV10 is typically 20 to 30% too narrow, by our tests."], "values": {"host_band_gap_eV": 1.76, "stable_charges": [1, 0], "transition_levels": [{"charges": "+1/0", "above_valence_band_eV": 1.74, "below_conduction_band_eV": 0.02, "kind": "shallow donor"}]}, "structure": {"cell": {"a": 4.226, "c": 5.973}, "sites": [["Cd", "2g", 0, 0.5, 0.2621], ["Se", "1a", 0, 0, 0], ["S", "1c", 0.5, 0.5, 0.5]], "relaxed_in": "r²SCAN+rVV10", "starting_structure": "a calculated one from the Open Quantum Materials Database"}, "ground_state": {"method": "r²SCAN+rVV10", "program": "our DFT code", "energy_above_hull_meV_per_atom": 7, "magnetic_order": "none"}, "notes_on_the_results": {"notes": ["VASP then ran HSE06 on two of the defect's structures and on the perfect cell, with the atoms held. Those are the states that were stable in r²SCAN or might become so, and the hybrid hasn't tested any other charge. The valence-band top is the perfect cell's highest level, moved by r²SCAN's step from its k-point to the true top, and the gap of 1.8 eV is HSE06's by our DFT code.", "As the Fermi level rises through the gap, the defect's charge goes from +1 to 0. (+1/0) is shallow: no deeper state of its electron was found, and a hydrogen-like model with a calculated band mass of 0.13 free-electron masses binds it by roughly 0.021 eV. No negative state was found to be stable in the gap.", "Counting from the valence-band top, the study from r²SCAN+rVV10's energies, in the same gap, has (+1/0) shallow, about 0.021 eV from the conduction-band bottom by a hydrogen-like model.", "At a charge of +1, it has 2 S at 2.48 Å and 2 Se at 2.57 Å, where Cd had 2 S at 2.55 Å and 2 Se at 2.63 Å."], "on_the_method": {"known_error": "Twenty donors' levels were 0.13 eV from measured ones on average, but the eight deeper than 0.1 eV were 0.3 off and the worst 1.2."}}, "run_times": {"this_property": ["Our DFT code, r²SCAN single point, 2 runs (4 atoms): 4 s (96 k-points) and 8 s (392 k-points) on 4 vCPUs (AMD EPYC).", "Our DFT code, r²SCAN single point with band energies, 2 runs (4 atoms, 96 k-points): 6 s (bands at 3 k-points) and 7 s (bands at 78 k-points) on 4 vCPUs (AMD EPYC).", "Our DFT code, HSE06 single point with band energies (4 atoms, 245 k-points, bands at 1 k-point): 75 s on 16 vCPUs (Intel Xeon).", "Our DFT code, r²SCAN single point with band energies (4 atoms, 245 k-points, bands at 4 k-points): 10 s on 4 vCPUs (Intel Xeon).", "Our DFT code, r²SCAN DFPT Γ-point phonons, permittivity and Born charges with their ground state (4 atoms, 216 k-points, 1,000-point k-mesh for the density and further k-points of its own for the field's response): 3.3 min on 4 vCPUs (Intel Xeon).", "pydefect, finite-size charge corrections, 14 runs: 2 to 3 s each on 4 vCPUs, summing to 32 s.", "Its runs, timed or not, include those on the perfect crystal, and the semilocal search for the defect's structures."]}}